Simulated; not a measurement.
{"property": "core-level binding energies and their shifts (XPS)", "molecule": "CCTBA", "molecule_name": "dicobalt hexacarbonyl tert-butylacetylene", "structure_from": "One conformer of a single free molecule, which r²SCAN+rVV10 in our DFT code relaxed from the learned potential OrbMol's. Some such vapours are largely dimers, and some of these compounds may never have been made.", "definition": "A binding energy is the energy that takes one electron out of that atom's core shell, with the other electrons relaxed and the nuclei held, as in the main line of an X-ray photoelectron spectrum (XPS). It counts from the vacuum level. A shift is this line less the other, so that a positive one is a higher binding energy. Its initial-state part is the change in the depth of the shell's Kohn–Sham level without a hole, and its final-state part is the rest, which is negative where the hole is better screened. Satellites, multiplets and vibrations are left out.", "method": "Plane-wave PAW DFT in VASP 6.6.1, in r²SCAN, HSE06, RPBE and PBEsol, all on that one structure, with a cutoff of 450 eV, real-space projectors, Gaussian smearing of 0.05 eV and a cube 19 Å wide, with the Coulomb kernel cut off. The PAW files are C, Co, O and H. Each energy is the difference of two self-consistent total energies, with and without the hole (ΔSCF). The hole is spherical and has no spin, and the rest of the core is frozen. The runs have no spin. The electron leaves the molecule. With a hole the bands' fillings are held, with few or no empty bands, so VASP's warnings of too few bands and of their order are expected. The energy is minimised until a step gains under 3 meV, or for at most 40 steps (twice, if those still gain over 30), in PBEsol from the ground state's orbitals, and then in each other functional from the last one's. That aims at the state which grows out of the ground state, though where the hole pulls an empty level down, electrons can drift into it. Charges are Bader's, from critic2, and count the hole's own. They're only a rough guide to a shift, since a hole makes its atom's basin swell, and the border between two atoms of one element moves easily.", "scale": "The calculation gives only differences, so each functional is made to match one measured line of each element, which no shift depends on: C 1s at 290.84 eV in CH4 gas (as given by Wang and Chong, 2025); Co 2p3/2 at 778.06 eV from the Fermi level in CoTe₂ (as given by Shelke et al., 2025), with HSE06 made to match r²SCAN on CoCp(CO)2 gas instead; O 1s at 539.9 eV in H2O gas (as given by Ozaki et al., 2016). ", "known_errors": "Our lab check was on free molecules. r²SCAN missed 90 measured shifts between two gases or two atoms of one by 0.14 eV on average, or 7% of their mean size (HSE06 by 0.16 eV, RPBE by 0.21 eV and PBEsol by 0.17 eV), and by 0.8 at most, and had the right sign in 86 of the 86 of 0.2 eV or more. That met our own marks. A transition metal's own line in a compound is less sure: r²SCAN missed 6 measured shifts of Ti, Cr, Fe and Co between gases by 0.45 eV on average, or 18% (HSE06 by 0.30 eV). The scale of Co is set in a metallic crystal, and carries over to other materials less well. On such scales r²SCAN's binding energies of gases were off from measurements by -0.1 to +0.1 eV for Sn, -1.2 to -0.3 eV for Ti, -1.1 to -0.3 eV for Cr, +0.3 to +0.4 eV for Fe and +0.2 to +0.9 eV for Co (at most 0.3%), and no other element was tested. A distance between such a line and another element's has that error too, and shifts between like compounds should be surer. On the molecules by which we chose the PAW files, r²SCAN's shifts differed on average from those of all-electron PySCF, whose whole core relaxes, by 0.05 eV for C (1%; 10 molecules; 0.03 eV in the final-state part alone), 0.04 eV for Co (5%; 2 molecules; 0.17 eV in the final-state part alone) and 0.03 eV for O (2%; 8 molecules; 0.05 eV in the final-state part alone). A line also depends on its structure: bonds 0.02 Å shorter moved one molecule's Hf 4f by 0.22 eV.", "lines": [{"line": "C 1s", "atom": "C1", "which_is": "C bonded to 3 H and C", "atoms_like_it_with_itself": 3, "bond_lengths_ang": {"H": [1.09, 1.09, 1.09], "C": [1.54]}, "binding_energy_eV": {"r²SCAN": 290.51, "HSE06": 290.46, "RPBE": 290.43, "PBEsol": 290.53}, "shifts": [{"from": "free CH4's C bonded to 4 H", "eV": {"r²SCAN": -0.33, "HSE06": -0.38, "RPBE": -0.41, "PBEsol": -0.31}, "initial-state_part_in_r²SCAN_eV": 0.73, "final-state_part_in_r²SCAN_eV": -1.06}], "in_r²SCAN": {"bader_charge_without_and_with_the_hole_e": [0.01, -1.12], "range_of_the_like_atoms'_initial-state_shifts_from_this_one_eV": [-0.13, 0.03]}}, {"line": "C 1s", "atom": "C2", "which_is": "C bonded to 4 C", "atoms_like_it_with_itself": 1, "bond_lengths_ang": {"C": [1.5, 1.53, 1.54, 1.54]}, "binding_energy_eV": {"r²SCAN": 291.19, "HSE06": 291.17, "RPBE": 291.1, "PBEsol": 291.31}, "shifts": [{"from": "free CH4's C bonded to 4 H", "eV": {"r²SCAN": 0.35, "HSE06": 0.33, "RPBE": 0.26, "PBEsol": 0.47}, "initial-state_part_in_r²SCAN_eV": 1.9, "final-state_part_in_r²SCAN_eV": -1.55}], "in_r²SCAN": {"bader_charge_without_and_with_the_hole_e": [0.14, -0.98]}}, {"line": "C 1s", "atom": "C3", "which_is": "C bonded to 2 C and 2 Co", "atoms_like_it_with_itself": 1, "bond_lengths_ang": {"C": [1.34, 1.5], "Co": [1.96, 1.97]}, "binding_energy_eV": {"r²SCAN": 290.32, "HSE06": 290.28, "RPBE": 290.23, "PBEsol": 290.56}, "shifts": [{"from": "free CH4's C bonded to 4 H", "eV": {"r²SCAN": -0.52, "HSE06": -0.56, "RPBE": -0.61, "PBEsol": -0.28}, "initial-state_part_in_r²SCAN_eV": 1.98, "final-state_part_in_r²SCAN_eV": -2.5}], "in_r²SCAN": {"bader_charge_without_and_with_the_hole_e": [-0.23, -1.18]}}, {"line": "C 1s", "atom": "C4", "which_is": "C bonded to H, C and 2 Co", "atoms_like_it_with_itself": 1, "bond_lengths_ang": {"H": [1.08], "C": [1.34], "Co": [1.94, 1.94]}, "binding_energy_eV": {"r²SCAN": 290.19, "HSE06": 290.11, "RPBE": 290.09, "PBEsol": 290.38}, "shifts": [{"from": "free CH4's C bonded to 4 H", "eV": {"r²SCAN": -0.65, "HSE06": -0.73, "RPBE": -0.75, "PBEsol": -0.46}, "initial-state_part_in_r²SCAN_eV": 1.79, "final-state_part_in_r²SCAN_eV": -2.44}], "in_r²SCAN": {"bader_charge_without_and_with_the_hole_e": [-0.36, -1.25]}}, {"line": "Co 2p3/2", "atom": "Co5", "which_is": "Co bonded to 5 C and Co", "atoms_like_it_with_itself": 2, "bond_lengths_ang": {"C": [1.75, 1.78, 1.79, 1.94, 1.96], "Co": [2.45]}, "binding_energy_eV": {"r²SCAN": 786.85, "HSE06": 786.63, "RPBE": 786.71, "PBEsol": 786.84}, "shifts": [{"from": "free CoCp(CO)2's Co bonded to 7 C", "eV": {"r²SCAN": 0.37, "HSE06": 0.16, "RPBE": 0.38, "PBEsol": 0.41}, "initial-state_part_in_r²SCAN_eV": 1.18, "final-state_part_in_r²SCAN_eV": -0.81}], "in_r²SCAN": {"bader_charge_without_and_with_the_hole_e": [0.55, 0.39]}}, {"line": "C 1s", "atom": "C6", "which_is": "C bonded to O and Co", "atoms_like_it_with_itself": 6, "bond_lengths_ang": {"O": [1.14], "Co": [1.78]}, "binding_energy_eV": {"r²SCAN": 293.16, "HSE06": 293.52, "RPBE": 292.82, "PBEsol": 293.17}, "shifts": [{"from": "free CH4's C bonded to 4 H", "eV": {"r²SCAN": 2.32, "HSE06": 2.68, "RPBE": 1.98, "PBEsol": 2.33}, "initial-state_part_in_r²SCAN_eV": 3.94, "final-state_part_in_r²SCAN_eV": -1.62}], "in_r²SCAN": {"bader_charge_without_and_with_the_hole_e": [0.99, 0.43], "range_of_the_like_atoms'_initial-state_shifts_from_this_one_eV": [-0.01, 0.22]}}, {"line": "O 1s", "atom": "O7", "which_is": "O bonded to C", "atoms_like_it_with_itself": 6, "bond_lengths_ang": {"C": [1.14]}, "binding_energy_eV": {"r²SCAN": 539.49, "HSE06": 539.48, "RPBE": 539.28, "PBEsol": 539.51}, "shifts": [{"from": "free H2O's O bonded to 2 H", "eV": {"r²SCAN": -0.41, "HSE06": -0.42, "RPBE": -0.62, "PBEsol": -0.39}, "initial-state_part_in_r²SCAN_eV": 2.24, "final-state_part_in_r²SCAN_eV": -2.65}], "in_r²SCAN": {"bader_charge_without_and_with_the_hole_e": [-1.15, -0.68], "range_of_the_like_atoms'_initial-state_shifts_from_this_one_eV": [-0.02, 0.12]}}], "agreement_of_the_functionals": {"shifts_whose_sign_they_agree_on": 7, "shifts_whose_sign_they_disagree_on": 0, "their_mean_span": "0.30 eV, or 42% of the shifts' mean size"}, "structure": {"about": "In Å. The atoms with lines are numbered.", "atoms": ["C1 0.00 0.00 0.00", "C2 0.63 -0.92 1.06", "C3 0.05 -2.30 0.89", "C4 -1.11 -2.94 0.72", "Co5 0.23 -3.74 -0.43", "C6 1.67 -4.08 2.53", "O7 -1.11 -6.21 -1.25", "C 0.27 -0.40 2.45", "C 2.15 -0.93 0.89", "Co -0.03 -3.92 2.00", "O 2.75 -4.16 2.88", "C -0.71 -5.57 2.02", "O -1.15 -6.62 2.03", "C -0.78 -3.32 3.46", "O -1.29 -2.94 4.41", "C 0.03 -2.84 -1.91", "O -0.10 -2.28 -2.90", "C 1.99 -4.04 -0.47", "O 3.11 -4.24 -0.49", "C -0.57 -5.26 -0.93", "H 0.61 0.63 2.56", "H 0.75 -1.00 3.23", "H -0.81 -0.42 2.62", "H -1.09 0.02 0.09", "H 0.37 1.02 0.13", "H 0.26 -0.32 -1.01", "H 2.62 -1.60 1.61", "H 2.43 -1.25 -0.11", "H 2.55 0.07 1.06", "H -2.17 -2.77 0.62"]}, "run_times": ["the ground state of a molecule in VASP, in PBEsol and then RPBE and then r²SCAN and then HSE06 (30 atoms): 470 s on 16 vCPUs (AMD EPYC).", "a core hole of a molecule in VASP, in PBEsol and then RPBE and then r²SCAN and then HSE06, 7 runs (30 atoms): 483 to 650 s each on 16 vCPUs (AMD EPYC, Intel Xeon)."]}